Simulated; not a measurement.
{"formula": "Ti2AlC", "space_group": "P6_3/mmc", "property": "barrier to an atom's migration", "of": {"atom": "Al", "mechanism": "vacancy", "path": "the easiest"}, "method": {"name": "r²SCAN in a supercell, on paths from nudged elastic bands in the learned potential PET-MAD", "program": "The DFT code, with UPET 0.3.1 and ASE 3.30 for the paths", "known_error": "For vacancies in eight pure metals in our tests, plain r²SCAN missed measured barriers by 0.12 eV on average."}, "notes": ["The barrier is the least energy, above the lowest form of one isolated vacancy, at which the hops that were found join into an endless path. The energy to make the vacancy, its binding to other defects, and zero-point motion are left out.", "The supercell has 72 atoms and repeats every 9.2 Å, with the crystal's lattice held. The vacancy is neutral, since the crystal is a metal.", "The potential's own values, the neighbours at the saddle and the size corrections come from structures that the learned potential PET-MAD relaxed and DFT didn't. The potential was trained on r²SCAN.", "Each energy has its own size correction, for the strain between the defect and its periodic copies, which the potential finds in a cell of 288 atoms.", "The search follows a limited number of forms and hops, and can miss a lower path.", "Fixed settings of the search for hops, unless a run says otherwise: BFGS relaxes the defect's forms to 0.015 eV/Å or for 150 steps, whichever comes first. A band starts with 5 to 9 images between its ends, and has springs of 1 eV/Å² and the improved tangent. FIRE moves it to 0.3 eV/Å or for 25 steps, and then, with its top image climbing and looser limits for the others, to 0.04 eV/Å or for 80 steps. A band that passes a resting place is split there. A top image that hasn't settled is then moved on its own, by BFGS. A hop is given up if its ends relax to other places, if over 0.12 eV/Å is left on its top image, or if an atom jumps over 2.2 Å between images. In a larger cell BFGS relaxes each form and saddle to 0.01 eV/Å or for 110 steps, with a saddle kept from moving along its band. Any band still running 120 minutes into the search is stopped, and so is any relaxation at 180 minutes.", "Fixed settings of DFT's correction of a hop: it takes up to 10 quasi-Newton steps, which start from the potential's force constants and move no atom over 0.2 Å. They end once the next is predicted to change the energy by under 0.02 eV, or 0.06 after the last that is allowed, and that change is added. A saddle whose first forces reach 0.15 eV/Å (rms) is also tested by a step off it."], "structure": {"cell": {"a": 3.055, "c": 13.717}, "sites": [["Ti", "4f", "1/3", "2/3", 0.5834], ["Al", "2c", "1/3", "2/3", 0.25], ["C", "2a", 0, 0, 0]], "relaxed_in": "r²SCAN", "starting_structure": "a calculated one from the Materials Project"}, "values": {"barrier_eV": 0.91, "path_crosses_the_crystal": "in the ab plane", "hops_calculated_in_DFT": [{"between": "two Al sites", "length_Å": 3.06, "direction": "along a", "saddle_above_the_lowest_form_eV": 0.91}], "neighbours_of_the_moving_atom": {"at_the_limiting_saddle": "6 Ti at 2.69 to 3.05 Å, 2 C at 3.49 Å and 2 Al at 2.58 to 2.96 Å", "nearest_other_atom_there": "Al at 3.85 Å", "nearest_Ti_there_had_they_not_moved": "2.59 to 3.09 Å", "nearest_Ti_when_it_is_on_its_lattice_site": "6 at 2.89 Å"}, "size_correction_in_the_barrier_eV": -0.04, "by_the_learned_potential_alone": {"barrier_eV": 0.77, "energies_along_the_limiting_hop_without_size_correction_eV": [0.0, 0.23, 0.6, 0.81, 0.6, 0.22, 0.0], "limiting_hop_bows_by_Å": 0.3}}, "ground_state": {"method": "r²SCAN", "program": "dft", "energy_above_hull_meV_per_atom": 0, "magnetic_order": "none"}, "notes_on_the_results": {"notes": ["For the saddle, DFT's energy is that of a structure which the potential relaxed and DFT didn't, since DFT's forces on it were already small. Only hops between Al's own sites were tried, though in an alloy a path through another element's may be lower.", "On the potential's vacancy and saddle, r²SCAN found forces of 0.07 eV/Å (rms). Relaxing the vacancy in r²SCAN moved atoms by up to 0.04 Å. That took 1 step for the vacancy.", "No barrier is given for all three directions, since Al's sites don't join up in all three directions by hops of up to 6.3 Å, the longest that the search follows.", "In the supercell the potential has 0.81 eV for the saddle that limits its own easiest path, and on the same structures, with no atom moved, a second potential, PET-OMat, has 0.79 eV."]}, "run_times": {"this_property": ["The learned potential PET-MAD, relaxations and nudged elastic bands for a vacancy's hops (71 atoms, at least 1 path, minima and saddles relaxed again with 287 atoms): 84 s on 16 vCPUs (AMD EPYC).", "The learned potential PET-MAD, finite-difference Hessian to precondition DFT's steps, 2 runs (71 atoms): 58 s each on 4 vCPUs (AMD EPYC).", "r²SCAN single point, 3 runs (71 atoms, 75 k-points): 50 s to 2.4 min each on 16 vCPUs, summing to 4.6 min.", "Together these used 1.7 vCPU-hours."]}}